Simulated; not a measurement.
{"formula": "Sc6Fe2Ir", "space_group": "Immm", "property": "magnetic ground state among collinear orders", "method": {"name": "r²SCAN", "program": "dft", "known_error": "On metals of V to Ni other than oxides and halides in our tests, it told rightly whether a magnet has a net moment or is an antiferromagnet in 82 of 96, made strong magnets' net moments 14% too large on average, and gave moments to 13 of 22 that have no magnetic order. Its competing phases and elements may have used any of our builds. Put on one zero, their energies agreed within 0.13 meV per atom in nine of ten, but about one magnetic run in fifty ended in another state."}, "notes": ["The moments are spins alone, and a site's is that within a sphere whose radius is about 0.4 of its atom's shortest bond.", "A label such as Sc1 counts that element's sites, in the structure's order.", "The values with spin–orbit coupling rest on a further run, with no atom moved and the spins started along c. All the others leave it out.", "r²SCAN puts the magnetic metals Cr, Fe and Co too low in energy beside many of their compounds, so one that has been made can seem unstable, most of all where that element is among its competing phases.", "Plain r²SCAN's moments in the antiferromagnetic metals that we tested were about right where the measured ones are large, but 1 to 2 μB too high where those are about 2 μB or less. Plain r²SCAN also gives moments, small or large, to many metals that have no magnetic order."], "caution": "Some of these results are doubtful; see the notes after them.", "structure": {"cell": {"a": 8.716, "b": 8.734, "c": 9.147}, "sites": [["Sc", "8l", 0, 0.1752, 0.2089], ["Sc", "8m", 0.324, 0, 0.2594], ["Sc", "8n", 0.3089, 0.2631, 0], ["Fe", "4e", 0.1321, 0, 0], ["Fe", "4g", 0, 0.3788, 0], ["Ir", "2b", 0, 0.5, 0.5], ["Ir", "2c", 0.5, 0.5, 0]], "relaxed_in": "r²SCAN", "starting_structure": "a calculated one from the Alexandria database"}, "values": {"magnetic_order": "antiferromagnetic", "kind_of_order_is_decided_in_this_method": true, "net_moment_μB_per_formula_unit": 0.0, "site_moments_μB": {"Sc1": [0.28, -0.28], "Sc2": [0.25, -0.25, 0.08, -0.08], "Sc3": [0.06, -0.06], "Fe1": [2.24, -2.24], "Fe2": [2.06, -2.06]}, "with_spin_orbit": {"sizes_of_spin_moments_μB": {"Sc": {"from": 0.06, "to": 0.28}, "Fe": {"from": 2.05, "to": 2.23}}}, "without_it_on_the_same_k_points": {"sizes_of_spin_moments_μB": {"Sc": {"from": 0.06, "to": 0.28}, "Fe": {"from": 2.05, "to": 2.24}}}, "list_of_orders": [{"order": "the ground state's order (spins opposed in none of the Fe2–Fe2 pairs at 2.12 Å, none of the Fe1–Fe2 pairs at 3.51 Å and half at 5.68 Å)", "energy_meV_per_magnetic_atom": -3.0}, {"order": "spins opposed in none of the Fe2–Fe2 pairs at 2.12 Å, none of the Fe1–Fe2 pairs at 3.51 Å and all at 5.68 Å", "energy_meV_per_magnetic_atom": -1.6}, {"order": "parallel spins", "energy_meV_per_magnetic_atom": 0}, {"order": "spins opposed in all of the Fe2–Fe2 pairs at 2.12 Å, none of the Fe1–Fe2 pairs at 3.51 Å and half at 5.68 Å", "energy_meV_per_magnetic_atom": 74}]}, "ground_state": {"method": "r²SCAN", "program": "dft", "energy_above_hull_meV_per_atom": 99}, "notes_on_the_results": {"notes": ["By their coarse meshes of k-points, the list's energies can be several meV off.", "Spins are parallel out to 5.55 Å, and opposed in half of the Fe1–Fe2 pairs at 5.69 Å and in all of the Fe1–Fe1 pairs at 6.41 Å.", "This is the lowest state found from 24 collinear starts. The list's distances and energies, per Fe, are from rougher runs with fewer k-points, on the structure relaxed from parallel spins. With the two compared states relaxed and with the full k-points, this state lies 7.5 meV per Fe below parallel spins. The list leaves out further states, from +43 up.", "In its magnetic order, a distortion strains the crystal by up to 0.6% and shifts atoms by up to 0.03 Å, which is averaged out in the structure that is given."]}}